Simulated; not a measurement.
{"step": "AlH(CH3)2Cl* + Cu* → Al(CH3)2Cl* + CuH*", "face": "η₂-CuAl(001)", "about": "Part of a network of reactions for the thermal atomic layer deposition of CuAl on itself. The slab was cut from the crystal at rev-vdW-DF2's lattice (a = 12.064, b = 4.085, c = 6.914 Å), and is 11.3 Å thick, with its lowest 70% of atoms held and Al and Cu outermost. That cell is monoclinic, with β = 124.9°. In rev-vdW-DF2 it had the lowest surface energy of 43 endings of 6 low-index faces that aren't polar, each in its smallest cell, at chemical potentials midway between those of the film's equilibria with its two neighbouring solids. In rev-vdW-DF2's tests of this slab with Cl, CO and an adatom, a finer k-mesh than the energies' moved an energy of adsorption by up to 0.02 eV (1.6%), a wider cell (where the site was the same) by 0.01 eV (1.1%), and more held layers by 0.05 eV (3.6%), where the percentages are of those energies' mean size. The film is taken to be this form of the crystal, though it may grow in another, or be amorphous.", "method": "Plane-wave PAW DFT in our DFT code. rev-vdW-DF2 made the structures and vibrations, from starts that learned potentials proposed, and r²SCAN+rVV10, optB88-vdW and RPBE are single points on those structures. optB88-vdW is close kin to rev-vdW-DF2, so their agreement shows little, and RPBE has no dispersion, so it binds large fragments too weakly. A star marks what is adsorbed. Each fragment is alone in its cell on a clean face, where a film that grows is crowded and rough. Energies are electronic, with no zero-point energy unless they say so. The slab is Al60Cu55, with its lowest 80 atoms held, in a cell of 1.23 nm² by 30 Å, with a dipole correction. Its k-mesh is 2×2 shifted for structures and 3×3 shifted for energies, which are extrapolated from a Gaussian smearing of 0.2 eV. Each energy had a search for lower electronic states. rev-vdW-DF2's also tested for a magnet, and the other methods have spin only where it found one. Wavenumbers are with the slab held still, so by the reduced mass the stretch of a bond to one of its atoms is too low, by up to about half where that atom is much the lighter. Reactants and products are each at their lowest found, and apart, from runs that aren't among those timed here. For a metal complex that any cycle doses, a whole silane, H2, O2, O3 and N2O, that is only among the forms in which it lands from the gas. Atoms count as bonded within 1.22 times the sum of their covalent radii plus 0.1 Å, and hollows of different stacking aren't told apart.", "search": "The learned potential PET-MAD began 18 scans and 40 guesses with the bonds half made, and refined the lowest, which it also tried at 24 other places. Another learned potential climbed from 32 copies of the lowest tops. DFT tried 4 of the lowest paths, and a lower one may exist. Moves between sites and conformers are taken to be faster than the step. One calculator jumped between all these structures, which is the likely cause of any warning on its trajectory's energy.", "known_errors": ["Against 15 barriers of small molecules on Ru, Rh, Ir and NiAl, derived from measurements (three are those of functionals that match molecular beams, one of them RPBE), the mean absolute error was 0.41 eV (46% of the mean size) in rev-vdW-DF2, 0.50 (55%) in r²SCAN+rVV10, 0.35 (39%) in optB88-vdW and 0.16 (18%) in RPBE. On average rev-vdW-DF2 put the 7 from the gas 0.56 eV (77%) too low, the 5 splittings on the surface 0.29 eV (31%) too low and the 3 recombinations 0.28 eV (22%) too high. In rev-vdW-DF2, 29 differences between them of over 0.2 eV (0.87 on average) were 58% off, and 86% had the right sign. So rev-vdW-DF2 missed our pass mark (0.2 eV and 25%, with differences under 50% off and 85% right in sign). RPBE met it. Trends between faces are barely tested. No measured case had a halogen, a precursor or a large ligand, or was on Mo or a silicide.", "In all 26 whole reactions that were checked against tabulated enthalpies (of metal halides, carbonyls and RuO₄), all four methods put the way from the gaseous precursor to the film too far uphill, by a mean 1.6 to 1.9 eV a molecule (47% to 57% of the mean size). Their spread doesn't show this error, and how it's shared among the steps is unknown.", "A random 162 steps were searched again on PET-MAD alone, about three times as hard and from another seed. In rev-vdW-DF2 its top was over 0.1 eV lower (about 14% of a typical barrier) in 24, and that much higher in 11. Only 10 of the lower ones were converged saddles that lead to the products, and those were at most 0.5 eV lower.", "As a test of the program alone, VASP made r²SCAN+rVV10 single points on the same structures for 1099 steps of smaller fragments without spin. Its barriers differed from our DFT code's by a mean 0.004 eV (0.6% of their mean size), and by at most 0.03."], "outcome": "The top is a saddle that was converged on DFT's forces, with a negative curvature along its mode. DFT relaxations from its two sides gave the structures before and after it. Those could stop at 0.05 eV/Å, so either may be a shelf and no true minimum. It's the highest point of a path of several stages, not all of which DFT followed.", "top_above_the_reactants_eV": {"r²SCAN+rVV10": 0.23, "optB88-vdW": 0.7, "RPBE": 0.66}, "reaction_energy_eV": {"rev-vdW-DF2": -0.5, "r²SCAN+rVV10": -0.78, "optB88-vdW": -0.36, "RPBE": -0.37, "range": "0.42 eV, 84% of their mean size (0.42 eV without RPBE)", "signs": "agree"}, "rates": {"about": "By transition-state theory, at kT/h over the highest in free energy of the top and the two sides, with no tunnelling, diffusion or count of equivalent paths. Where two fragments meet, a constant is per site, and is to be multiplied by both coverages. The adsorbate's atoms vibrate harmonically on a rigid slab, with imaginary modes and those under 50 cm⁻¹ raised to that, which understates the entropy of what is loosely bound.", "°C": [200, 300, 400], "forward": {"rev-vdW-DF2_zero_point_change_to_the_top_eV": -0.06, "rev-vdW-DF2_prefactor_over_the_top_at_300_°C_per_s": "1.6e+12", "log10_rate_constant_per_s": {"rev-vdW-DF2": [7.3, 8.2, 8.8], "r²SCAN+rVV10": [10.3, 10.7, 10.9], "optB88-vdW": [5.4, 6.6, 7.5], "RPBE": [5.8, 6.9, 7.7], "range": [4.9, 4.1, 3.4], "range_without_RPBE": [4.9, 4.1, 3.4]}}, "backward": {"rev-vdW-DF2_zero_point_change_to_the_top_eV": -0.05, "rev-vdW-DF2_prefactor_over_the_top_at_300_°C_per_s": "1.8e+13", "log10_rate_constant_per_s": {"rev-vdW-DF2": [2.9, 4.8, 6.1], "r²SCAN+rVV10": [3.0, 4.8, 6.1], "optB88-vdW": [2.5, 4.4, 5.8], "RPBE": [2.8, 4.7, 6.0], "range": [0.5, 0.4, 0.3], "range_without_RPBE": [0.5, 0.4, 0.3]}}}, "in_rev-vdW-DF2": {"apart": {"AlH(CH3)2Cl*": "Cl to 1 Al; H to 1 Al", "Cu*": "Cu to 3 Al and 2 Cu", "Al(CH3)2Cl*": "Al to 2 Al and 1 Cu; C to 1 Al; Cl to 1 Al", "CuH*": "Cu to 3 Al and 2 Cu; H to 1 Al"}, "along_the_path": {"before": {"parting_Al1–H11_Å": 1.8, "forming_H11–Cu12_Å": 1.66, "bonded": "Cl to 1 Al; H to 1 Al; Cu to 3 Al and 2 Cu"}, "top": {"eV_against_the_top_on_the_structures_mesh": 0.0, "parting_Al1–H11_Å": 1.94, "forming_H11–Cu12_Å": 1.68, "bonded": "Al to 1 Al; Cl to 1 Al; H to 1 Al; Cu to 3 Al and 2 Cu"}, "after": {"eV_against_the_top_on_the_structures_mesh": -0.42, "parting_Al1–H11_Å": 2.99, "forming_H11–Cu12_Å": 1.72, "bonded": "Al to 1 Al; Cl to 1 Al; H to 1 Cu; Cu to 3 Al and 2 Cu"}}, "at_the_top": {"bonds_to_the_slab_Å": {"Al1–Al(s)": [2.87], "Cl10–Al(s)": [2.4], "H11–Al(s)": [1.91], "Cu12–Cu(s)": [2.5, 2.62], "Cu12–Al(s)": [2.52, 2.53, 2.63]}, "own_bonds_Å": {"Al1–C2": 2.04, "Al1–C6": 1.96, "Al1–Cl10": 2.33, "Al1–H11": 1.94, "Al1–Cu12": 2.48, "C2–Cu12": 2.28, "H11–Cu12": 1.68}, "bader_charge_e": -1.18, "bader_charges_e": {"Al1": 2.19, "C2": -0.71, "C6": -0.71, "Cl10": -0.88, "Cu12": -0.36}, "work_function_eV": {"clean": 4.09, "with_it": 4.07}, "d_band_centre_of_the_bonded_atoms_when_clean_eV": -3.59, "largest_move_of_a_slab_atom_Å": 0.32, "wavenumbers_cm-1": "362i 54 60 68 92 102 114 120 138 143 167 192 206 211 257 342 491 530 613 647 660 682 900 1180 1197 1211 1358 1395 1398 1406 2820 2931 2933 3005 3007 3010", "structure_Å": "Al1 0.00 0.00 2.71; C2 1.98 0.02 3.20; H3 2.27 1.08 3.24; H4 2.88 -0.49 2.78; H5 1.92 -0.39 4.22; C6 -1.27 -0.66 4.04; H7 -2.30 -0.66 3.65; H8 -1.02 -1.69 4.34; H9 -1.26 -0.03 4.95; Cl10 -0.69 2.21 2.40; H11 0.12 -1.62 1.64; Cu12 1.67 -1.11 1.24; Al(s) -0.52 -0.85 0.01; Al(s) -0.60 2.87 0.10; Cu(s) 1.69 -1.23 -1.26; Al(s) 2.90 0.80 -0.09; Cu(s) 0.60 -3.15 0.00; Al(s) 3.09 -2.90 0.15"}}, "run_times": ["a search for a fragment's poses with the learned potential PET-MAD (126 atoms): 1,104 s on 16 vCPUs (Intel Xeon).", "a search for a step's saddles with the learned potential PET-MAD (127 atoms): 2,198 s on 16 vCPUs (Intel Xeon).", "rev-vdW-DF2 search for a saddle and its ends in our DFT code, with the learned potential PET-MAD choosing the steps, 2 runs (127 atoms): 1,451 to 3,016 s each on 16 vCPUs (Intel Xeon).", "rev-vdW-DF2 relaxation of a slab in our DFT code (115 atoms): 109 s on 16 vCPUs (Intel Xeon).", "rev-vdW-DF2 single point on a slab in our DFT code, with a search for lower electronic states, 3 runs (115 to 127 atoms): 36 to 521 s each on 16 vCPUs (AMD EPYC).", "r²SCAN+rVV10 single point on a slab in our DFT code, with a search for lower electronic states, 2 runs (115 to 127 atoms): 228 to 703 s each on 16 vCPUs (AMD EPYC, Intel Xeon).", "optB88-vdW single point on a slab in our DFT code, with a search for lower electronic states, 2 runs (115 to 127 atoms): 86 to 135 s each on 16 vCPUs (AMD EPYC, Intel Xeon).", "RPBE single point on a slab in our DFT code, with a search for lower electronic states, 2 runs (115 to 127 atoms): 81 to 85 s each on 16 vCPUs (AMD EPYC, Intel Xeon).", "searches for saddles and their ends with a learned potential, and not DFT (127 atoms): 9 s on one shared H100.", "rev-vdW-DF2 force constants of an adsorbate by finite differences in our DFT code, 2 runs (127 atoms): 975 to 1,380 s each on 16 vCPUs (AMD EPYC)."]}